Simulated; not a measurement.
{"formula": "LaY6Ni3", "space_group": "Cmc2_1", "property": "magnetic ground state among collinear orders", "method": {"name": "r²SCAN", "program": "dft", "known_error": "On metals of V to Ni other than oxides and halides in our tests, it told rightly whether a magnet has a net moment or is an antiferromagnet in 82 of 96, made strong magnets' net moments 14% too large on average, and gave moments to 13 of 22 that have no magnetic order. Its competing phases and elements may have used any of our builds. Put on one zero, their energies agreed within 0.13 meV per atom in nine of ten, but about one magnetic run in fifty ended in another state."}, "notes": ["This is the lowest state found from eight collinear starts."], "caution": "Some of these results are doubtful; see the notes after them.", "structure": {"cell": {"a": 11.024, "b": 13.164, "c": 7.088}, "sites": [["La", "4a", 0, 0.1806, 0], ["Y", "4a", 0, 0.2765, 0.4458], ["Y", "4a", 0, 0.4719, 0.1025], ["Y", "8b", 0.17, 0.0396, 0.6094], ["Y", "8b", 0.2233, 0.3104, 0.7577], ["Ni", "4a", 0, 0.0843, 0.3137], ["Ni", "8b", 0.1938, 0.3918, 0.3892]], "relaxed_in": "r²SCAN", "starting_structure": "a calculated one from the Alexandria database"}, "values": {"magnetic_order": "ferromagnetic", "kind_of_order_is_decided_in_this_method": false, "net_moment_μB_per_formula_unit": 0.39, "magnetisation_T": 0.018, "spin_polarisation_at_fermi_level_percent": -6}, "ground_state": {"method": "r²SCAN", "program": "dft", "energy_above_hull_meV_per_atom": 53}, "notes_on_the_results": {"notes": ["Its moments are too faint for the states to be ranked, so the kind of order isn't decided.", "The polarisation is averaged over about 0.1 eV, and is negative since it favours the minority spin.", "The moment lies between the atoms. DFT often gives a metal weak moments that the real one lacks, so this one's may not be real."]}}